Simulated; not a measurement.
{"formula": "Rb2KMg2F7", "space_group": "I4/mmm", "property": "effective masses", "method": {"name": "r²SCAN without spin–orbit coupling or phonons, as the bare bands' conductivity masses, averaged over each edge's carriers at 300 K", "program": "The DFT code and BoltzTraP2 26.3.1", "known_error": "We have no test on bands as narrow as its holes', whose masses depend strongly on the functional, and whose real carriers often hop as small polarons, while in our tests the electrons' masses of 12 semiconductors were 8% off HSE06's."}, "notes": ["A carrier's mass is the harmonic mean over directions.", "The distance to the next band is the least at one k-point, among the states within 0.1 eV of the edge.", "Values are capped at 50 mₑ. A heavier mass is only rough, and the interpolation's noise can make it far too light.", "Coordinates of k are in the reciprocal axes of the conventional cell.", "The remaining notes are on the crystal's structure and ground state.", "The gap of a halide in r²SCAN is typically 25 to 35% too narrow, by our tests."], "structure": {"cell": {"a": 4.021, "c": 21.761}, "sites": [["Rb", "4e", 0, 0, 0.1855], ["K", "2a", 0, 0, 0], ["Mg", "4e", 0, 0, 0.4088], ["F", "2b", 0, 0, 0.5], ["F", "4e", 0, 0, 0.317], ["F", "8g", 0, 0.5, 0.0904]], "relaxed_in": "r²SCAN", "starting_structure": "a calculated one from the Alexandria database"}, "values": {"electron_mass_mₑ": 0.6, "electron_masses_by_direction_mₑ": {"in the ab plane": 0.54, "along c": 0.78}, "electron_density_of_states_mass_mₑ": 0.59, "effective_density_of_conduction_states_at_300_K_per_cm3": 1.1e+19, "conduction_bottom_at": "Γ", "distance_to_the_next_conduction_band_eV": 1.5, "hole_mass_mₑ": 12, "hole_masses_by_direction_mₑ": {"in the ab plane": 8.1, "along c": "over 50"}, "hole_density_of_states_mass_mₑ": 15, "effective_density_of_valence_states_at_300_K_per_cm3": 1.5e+21, "valence_top_at": "zone-boundary point k = (0.5, 0.5, 0)", "distance_to_the_next_valence_band_eV": 0.0}, "ground_state": {"method": "r²SCAN", "program": "dft", "energy_above_hull_meV_per_atom": 1, "magnetic_order": "none"}, "notes_on_the_results": {"notes": ["Holes, whose edge lies at the zone-boundary point k = (0.5, 0.5, 0): 8.14 mₑ in the ab plane and 110 along c, with a harmonic mean of 11.8. Their density-of-states mass, with all bands and valleys, is 15.0 mₑ. At the edge's own wavevector, the next band lies 0.02 eV lower. Among the states within 0.1 eV of the edge, that vertical distance falls to zero."]}, "run_times": {"this_property": ["r²SCAN single point with band energies, 2 runs (12 atoms, 64 k-points): 19 s (bands at 40 k-points) and 20 s (bands at 87 k-points) on 4 vCPUs (Intel Xeon).", "r²SCAN single point with band energies, 3 runs (12 atoms, 64 k-points): from 11 s (bands at 320 k-points) to 15 s (bands at 206 k-points) on 16 vCPUs (Intel Xeon), summing to 37 s.", "BoltzTraP2, band interpolation and Boltzmann transport (12 atoms, 9 bands, 293 irreducible k-points): 7 s on 4 vCPUs (AMD EPYC).", "Together these used 13 vCPU-minutes."]}}